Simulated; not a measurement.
{"formula": "BaMn2F6", "space_group": "P-31m", "property": "band gap", "method": {"name": "HSE06, without phonons or spin–orbit coupling", "program": "dft", "known_error": "We have no test on such salts of divalent manganese, and in our tests on ten ionic halides without moments, to which it gave 4 to 6 eV, HSE06 was 1.1 to 2.6 eV narrower than the measured band gap."}, "notes": ["The least direct gap is taken within one spin.", "HSE06's band edges were sought on its k-mesh, at points where the ground state's bands lie at or near their edges, and where its own levels pointed to a narrower gap. So a place that symmetry doesn't fix is usually taken from those bands, and is only rough.", "Excitations within a partly filled d shell can absorb light far below this gap.", "Coordinates of k are in the reciprocal axes of the conventional cell.", "The remaining notes are on the crystal's structure and ground state.", "r²SCAN+U can choose the wrong magnetic order, or give one to a crystal that really has none."], "caution": "The crystal's structure or ground state is in some doubt; see the notes after the results.", "structure": {"cell": {"a": 5.602, "c": 5.535}, "sites": [["Ba", "1a", 0, 0, 0], ["Mn", "2d", "1/3", "2/3", 0.5], ["F", "6k", 0.3701, 0, 0.2901]], "relaxed_in": "r²SCAN+U (U = 1.7 eV on Mn)", "starting_structure": "a calculated one from the Alexandria database"}, "values": {"band_gap_eV": 4.6, "gap_type": "indirect", "valence_top_at": "near k = (0.67, −0.33, 0.12)", "conduction_bottom_at": "Γ", "least_direct_gap_eV": 4.79, "least_direct_gap_at": "Γ", "sizes_of_the_largest_moments_within_atomic_spheres_μB": {"Mn": 4.28}}, "ground_state": {"method": "r²SCAN+U", "program": "dft", "energy_above_hull_meV_per_atom": 26, "band_gap_eV": 3.42, "magnetic_order": "ferromagnetic", "kind_of_order_is_decided_in_this_method": false}, "notes_on_the_results": {"notes": ["Both edges belong to the majority spin.", "The remaining notes are on the crystal's structure and ground state.", "The magnetic order is undecided, since the lowest states are too close to rank with confidence.", "The gap depends on the order: in r²SCAN+U and on the same k-points, another state, with opposed spins and no net moment, has a gap that is 0.25 eV wider."]}, "run_times": {"this_property": ["HSE06 single point with band energies (9 atoms, 4×4×4 k-mesh, bands at 1 k-point, spin-polarised): 31 s on 16 vCPUs (AMD EPYC)."]}}